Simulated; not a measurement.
{"formula": "Ca2TeI2", "space_group": "R-3m", "property": "orbital make-up of the electronic states", "method": {"name": "r²SCAN+rVV10, with Löwdin's projections of the states", "program": "our DFT code", "known_error": "In our tests on 61 crystals, our DFT code and VASP agreed within 0.05 eV on a centre and 1 point on a share nine times in ten, but another choice of orbitals often changes a share by 10 to 60% of itself, and typically moves a centre by 0.1 eV, or by 0.3 for an early metal's d and 0.7 for a metal's p."}, "notes": ["Our DFT code projects the states on free atoms' orbitals, made orthogonal by Löwdin's method, and our own script averages over energy, so counts and shares are approximate.", "A shell's centre is the mean energy of the middle 80% of its filled states, over all its element's atoms, and its marks are the means around their 10% and 90% points. Its count includes its share of the bonds, so a formally empty shell has one too.", "Energies are from the valence-band top, and states are counted down to −17 eV. A shell may have gaps between its marks, so its centre is a mean and needn't be a level. Weight in a distant band can pull a mark far out, and the centre too.", "The shares of the highest filled and the lowest empty state are means over any states that are degenerate with them. Those within 0.3 eV can differ, since a flatter band nearby can outweigh that state.", "The rest of the states lies in shells that aren't named, such as most elements' outer s, or in no orbital, as between the atoms. Most metals' empty p shells aren't projected on, so their neighbours' counts and shares take in part of that weight.", "The empty d shell of Ca is projected on for the shares, and not for the counts.", "The d shell of Ca is wide enough to take in part of the neighbours' states, so its weight in the filled states can be too high.", "These states are calculated without spin–orbit coupling, which would split I 5p and Te 5p.", "The remaining notes are on the crystal's structure and ground state.", "The gap in r²SCAN+rVV10 is typically 20 to 30% too narrow, by our tests.", "With spin–orbit coupling a gap in r²SCAN+rVV10 is usually too narrow, so it needn't be nearer the real one than the gap without."], "structure": {"cell": {"a": 4.477, "c": 31.881}, "sites": [["Ca", "6c", 0, 0, 0.3912], ["Te", "3a", 0, 0, 0], ["I", "6c", 0, 0, 0.2203]], "relaxed_in": "r²SCAN+rVV10", "starting_structure": "a calculated one, made by putting other elements into a structure from the Materials Project or the Crystallography Open Database and relaxing it with the learned potential PET-OMat"}, "values": {"filled_shells": {"Te 5s": {"electrons_per_atom": 1.8, "centre_eV": -9.7, "lower_mark_eV": -9.9, "upper_mark_eV": -9.6}, "Te 5p": {"electrons_per_atom": 5.4, "centre_eV": -1.22, "lower_mark_eV": -2.5, "upper_mark_eV": -0.4}, "I 5p": {"electrons_per_atom": 5.7, "centre_eV": -1.78, "lower_mark_eV": -2.7, "upper_mark_eV": -1.0}}, "shares_within_0.3_eV_of_the_valence_band_top_percent": {"Te 5p": 68, "I 5p": 23, "Ca 3d": 8, "the rest": 1}, "shares_within_0.3_eV_of_the_conduction_band_bottom_percent": {"Ca 3d": 85, "I 5p": 4, "Te 5p": 1, "the rest": 10}, "shares_of_the_highest_filled_state_percent": {"Te 5p": 73, "I 5p": 20, "Ca 3d": 6, "the rest": 1}, "shares_of_the_lowest_empty_state_percent": {"Ca 3d": 85, "I 5p": 4, "the rest": 11}}, "ground_state": {"method": "r²SCAN+rVV10", "program": "our DFT code", "energy_above_hull_meV_per_atom": 1, "magnetic_order": "none"}, "run_times": {"this_property": ["Our DFT code, r²SCAN+rVV10 single point with density of states, 2 runs (5 atoms, 7×7×7 k-mesh, 15×15×15 k-mesh for the density of states): 11 to 12 s each on 16 vCPUs (AMD EPYC).", "Of these, the runs added for the analysis of the shells (methods run: r²SCAN+rVV10) used 2.9 vCPU-minutes.", "Of these, the runs added for the analysis of the band edges (methods run: r²SCAN+rVV10) used 3.2 vCPU-minutes.", "A calculation may also rest on runs that weren't added for it."]}}